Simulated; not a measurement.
{"formula": "La3FeInS7", "space_group": "P6_3", "property": "band gap and magnetic moments under pressure", "method": {"name": "r²SCAN, from cells of slightly less and more volume with the shape and atoms relaxed, at 0 K", "program": "dft", "known_error": "In our tests of r²SCAN on nine mostly stiff crystals without moments, the gap's dE/d ln V was on average 1.0 eV from the measured one and its dE/dP 7 meV per GPa, though a soft crystal's error per GPa can be many times that, and those tests say nothing of a magnet's slopes."}, "notes": ["The remaining notes are on the crystal's structure and ground state.", "r²SCAN can choose the wrong magnetic order, or give one to a crystal that really has none."], "caution": "Some of these results are doubtful; see the notes after them.", "structure": {"cell": {"a": 10.179, "c": 6.337}, "sites": [["La", "6c", 0.1497, 0.3737, 0], ["Fe", "2a", 0, 0, 0.3109], ["In", "2b", "1/3", "2/3", 0.4275], ["S", "2b", "1/3", "2/3", 0.8067], ["S", "6c", 0.0829, 0.5683, 0.2613], ["S", "6c", 0.0939, 0.2268, 0.5722]], "relaxed_in": "r²SCAN", "starting_structure": "a measured one from the Crystallography Open Database"}, "values": {"gap_slope_with_pressure_meV_per_GPa": -12.1, "gap_slope_with_log_volume_eV": 0.67, "least_direct_gap_slope_with_log_volume_eV": 0.14, "log_moment_slope_with_log_volume": 0.14, "hydrostatic_bulk_modulus_GPa": 55.1}, "ground_state": {"method": "r²SCAN", "program": "dft", "energy_above_hull_meV_per_atom": 13, "band_gap_eV": 0.79, "magnetic_order": "antiferromagnetic", "kind_of_order_is_decided_in_this_method": false}, "notes_on_the_results": {"notes": ["With 2% less and more volume (steps of 0.02 in ln V), and the shape and atoms relaxed, in the same magnetic order, the pressure changes by +1.14 and −1.06 GPa, which is a bulk modulus of 55.1 GPa. Each 1% of volume changes a by 0.27% and c by 0.45%.", "The r²SCAN gap changes by −14 meV when squeezed and by +13 meV when stretched, so dE/d ln V is 0.67 eV and dE/dP is −12.1 meV per GPa.", "The least direct gap changes by −3 meV when squeezed and by +2 meV when stretched, so its dE/d ln V is 0.14 eV and its dE/dP is −2.6 meV per GPa.", "The integral of the spin density's size, which is 0.32 μB per atom, changes by −0.29% when squeezed and by +0.28% when stretched, so d ln m/d ln V is 0.14.", "A slope of under 1 eV in the volume is within the method's error, so even its sign is unsure.", "The remaining notes are on the crystal's structure and ground state.", "The magnetic order is undecided, since the states that were compared may fill their orbitals differently.", "A distortion to a lower symmetry strains the crystal by up to 0.6% and shifts atoms by up to 0.04 Å, which is averaged out in the structure that is given.", "Without a U, the gap in r²SCAN of a compound with moments on an open d shell can be several times too narrow."]}, "run_times": {"this_property": ["r²SCAN relaxation in a fixed cell, 9 runs (48 atoms, 40 k-points, spin-polarised): from 5.2 min (3 steps) to 24 min (5 steps) on 16 vCPUs, summing to 1.8 h.", "r²SCAN single point, 3 runs (24 atoms, spin-polarised): from 1.9 min to 2.0 min (both of those: 72 k-points) on 16 vCPUs (AMD EPYC), summing to 5.9 min.", "r²SCAN single point with band energies, 3 runs (24 atoms, spin-polarised): from 3.1 min (72 k-points, bands at 56 k-points) to 3.7 min (80 k-points, bands at 101 k-points) on 16 vCPUs (AMD EPYC), summing to 10 min.", "Together these used 33 vCPU-hours."]}}